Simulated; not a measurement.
{"formula": "La3CTe", "space_group": "P2_1/m", "property": "magnetic moments under pressure", "method": {"name": "r²SCAN+rVV10, from cells of slightly less and more volume with the shape and atoms relaxed, at 0 K", "program": "dft", "known_error": "In our tests of r²SCAN on three strongly magnetic metals, the net moment's fall with pressure was within 12% of the measured one in two of them, but three times too small in YFe₂, and in 29 crystals whose d ln m/d ln V was 1 or more, another meta-GGA found no magnetic order in half, and typically differed by a factor of two in the rest."}, "notes": ["The values leave out spin–orbit coupling.", "The remaining notes are on the crystal's structure and ground state.", "r²SCAN+rVV10 can give a metal moments that are too large, or that the real one lacks, and can choose the wrong order."], "caution": "The crystal's structure or ground state is in some doubt; see the notes after the results.", "structure": {"cell": {"a": 8.83, "b": 4.044, "c": 8.76, "beta": 107.18}, "sites": [["La", "2e", 0.0536, 0.25, 0.3533], ["La", "2e", 0.2305, 0.25, 0.9644], ["La", "2e", 0.6356, 0.25, 0.3283], ["C", "2e", 0.1673, 0.25, 0.6663], ["Te", "2e", 0.675, 0.25, 0.7113]], "relaxed_in": "r²SCAN+rVV10", "starting_structure": "a calculated one from the Alexandria database"}, "values": {"log_moment_slope_with_log_volume": 1.48, "hydrostatic_bulk_modulus_GPa": 52.6}, "ground_state": {"method": "r²SCAN+rVV10", "program": "dft", "energy_above_hull_meV_per_atom": 51, "magnetic_order": "ferromagnetic", "kind_of_order_is_decided_in_this_method": false}, "notes_on_the_results": {"notes": ["With 2% less and more volume (steps of 0.02 in ln V), and the shape and atoms relaxed, in the same magnetic order, the pressure changes by +1.09 and −1.01 GPa, which is a bulk modulus of 52.6 GPa. Each 1% of volume changes a by 0.26%, b by 0.27% and c by 0.43%, and the angles too.", "The integral of the spin density's size, which is 0.26 μB per atom, changes by −2.48% when squeezed and by +3.43% when stretched, so d ln m/d ln V is 1.48. The net moment changes by −0.026 and +0.037 μB per formula unit.", "The remaining notes are on the crystal's structure and ground state.", "The magnetic order is undecided, since a rougher run with opposed spins, which are slight within the atomic spheres, ended near or below parallel spins and wasn't followed up."]}, "run_times": {"this_property": ["r²SCAN+rVV10 relaxation in a fixed cell, 7 runs (10 atoms, 288 k-points, spin-polarised): from 96 s (2 steps) to 3.2 min (5 steps) on 16 vCPUs (Intel Xeon), summing to 17 min."]}}